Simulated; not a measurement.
{"formula": "Nb7Co6", "space_group": "R-3m", "property": "surface energy and work function", "of": {"face": "(0 0 0 1)", "terminations": ["Nb, with Nb at 0.34 Å and Nb at 0.68 Å beneath it as cut", "3 Co, with Nb at 1.01 Å beneath it as cut"]}, "method": {"name": "r²SCAN on a slab", "program": "dft", "known_error": "In our r²SCAN tests on four faces of Fe and Ni, work functions were 0.25 to 1.0 eV too low, and Fe's mean surface energy matched measurement; other magnets' are untested."}, "notes": ["The slab was started in the crystal's magnetic order, and no other was tried at the face.", "The surface stress is rough: in our test on one face of a metal, it went from 0.8 to 1.9 N/m with the mesh and the thickness.", "The moments are sizes, for each element's outermost atoms, however deep those lie. Each is within a sphere whose radius is about 0.4 of its atom's shortest bond, so a change in that bond at the face changes the value by that alone.", "The cut breaks 56.2 Nb–Co (2.53 to 3.05 Å) and 4.7 Nb–Nb (2.73 Å) bonds per nm², for the two new faces together.", "The slab's two sides differ, so its energy and stress are their means, and any pair of numbers is in the order of the terminations.", "The slab is bare and stoichiometric. A learned potential (PET-OMat) chose its cut and starting positions, from which r²SCAN relaxed it, with its middle held. A reconstruction may have been missed, and no other thickness was tried.", "The remaining notes are on the crystal's structure and ground state.", "r²SCAN puts the magnetic metals Cr, Fe and Co too low in energy beside many of their compounds, so one that has been made can seem unstable, most of all where that element is among its competing phases.", "r²SCAN can give a metal moments that are too large, or that the real one lacks, and can choose the wrong order."], "caution": "The crystal's structure or ground state is in some doubt; see the notes after the results.", "values": {"mean_surface_energy_J_per_m2": 2.5, "work_function_eV": [4.23, 4.59], "mean_tensile_surface_stress_averaged_over_directions_N_per_m": 1.7, "outer_atoms_move_out_from_slab_middle_A": [{"Nb": -0.16}, {"Co": -0.17}], "moment_within_spheres_of_topmost_atoms_μB": [{"Co": {"least": 0.98, "greatest": 1.33}}, {"Co": {"least": 1.21, "greatest": 1.51}}], "their_moment_within_spheres_in_the_crystal_μB": [{"Co": 1.1}, {"Co": 1.1}]}, "structure": {"cell": {"a": 4.969, "c": 26.214}, "sites": [["Nb", "3a", 0, 0, 0], ["Nb", "6c", 0, 0, 0.1654], ["Nb", "6c", 0, 0, 0.3464], ["Nb", "6c", 0, 0, 0.4505], ["Co", "18h", 0.1626, 0.8374, 0.7452]], "relaxed_in": "r²SCAN", "starting_structure": "a calculated one from the Materials Project", "slab": {"atoms": 26, "thickness_A": 17.5, "surface_cell": {"a": 4.88, "b": 5.01, "gamma": 60.8}}}, "ground_state": {"method": "r²SCAN", "program": "dft", "energy_above_hull_meV_per_atom": 41, "magnetic_order": "antiferromagnetic"}, "notes_on_the_results": {"notes": ["The remaining notes are on the crystal's structure and ground state.", "In its magnetic order, a distortion strains the crystal by up to 1.7% and shifts atoms by up to 0.01 Å, which is averaged out in the structure that is given."]}, "run_times": {"this_property": ["The learned potential PET-OMat, first guess at the structure, which DFT may not use (13 atoms): 8 s on 4 vCPUs (AMD EPYC).", "The learned potential PET-OMat, screening and relaxations of candidate slabs, 3 runs (at most 96 atoms): from 65 s (1 face) to 2.8 min (13 faces) on 16 vCPUs (Intel Xeon), summing to 5.4 min.", "r²SCAN relaxation in a fixed cell, 2 runs (spin-polarised, cell with vacuum): 5.2 min (26 atoms, 64 k-points, 5 steps) and 36 min (39 atoms, 32 k-points, 10 steps) on 16 vCPUs (AMD EPYC).", "r²SCAN relaxation in a fixed cell (39 atoms, 32 k-points, spin-polarised, cell with vacuum, 7 steps): 3.8 h on 32 vCPUs (Intel Xeon).", "r²SCAN single point, 6 runs (spin-polarised): from 7.7 min (13 atoms, 1,152 k-points) to 67 min (39 atoms, 72 k-points, cell with vacuum) on 16 vCPUs (AMD EPYC), summing to 2.1 h.", "r²SCAN relaxation in a fixed cell, with its SCF unconverged (39 atoms, 32 k-points, spin-polarised, cell with vacuum): 24 min on 16 vCPUs (AMD EPYC).", "r²SCAN relaxation in a fixed cell, unfinished, 2 runs (78 atoms, 16 k-points, spin-polarised, cell with vacuum): 5.0 to 6.6 h each on 16 vCPUs (AMD EPYC).", "Together these used 357 vCPU-hours.", "These runs were for 5 cuts of its faces together."]}}